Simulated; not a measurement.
{"formula": "SrCa2Zn", "space_group": "P4mm", "property": "plasma frequency and Fermi velocity", "method": {"name": "r²SCAN", "program": "The DFT code and BoltzTraP2 26.3.1", "known_error": "In our tests on 28 metals, its plasma frequencies missed the measured ones by 13% in the median and were mostly too high, most of all in the magnets Fe and FeSn, at 1.7 and 2.6 times the measured."}, "notes": ["BoltzTraP2 interpolated the bands from 910 irreducible k-points. The sums over the Fermi surface are at 300 K, without spin–orbit coupling. The plasma frequency is Drude's, unscreened. All electrons are taken to have one mean free path λ, which isn't calculated. Correlations that make electrons heavier are left out."], "values": {"plasma_frequency_eV": 3.83, "rms_fermi_velocity_1e5_m_per_s": 4.59, "resistivity_times_mean_free_path_1e-16_ohm_m2": 17.4, "lowest_plasma_frequency_eV": 3.73, "highest_plasma_frequency_eV": 4.03, "resistivity_times_mean_free_path_along_best_axis_1e-16_ohm_m2": 16.4, "resistivity_times_mean_free_path_along_worst_axis_1e-16_ohm_m2": 17.9}, "structure": {"cell": {"a": 3.853, "c": 9.713}, "sites": [["Sr", "1a", 0, 0, 0], ["Ca", "1a", 0, 0, 0.3729], ["Ca", "1b", 0.5, 0.5, 0.6704], ["Zn", "1b", 0.5, 0.5, 0.2041]], "relaxed_in": "r²SCAN", "starting_structure": "a calculated one from the Alexandria database"}, "ground_state": {"method": "r²SCAN", "program": "dft", "energy_above_hull_meV_per_atom": 31, "magnetic_order": "none"}, "notes_on_the_results": {"notes": ["The plasma frequency is 3.73 eV in the ab plane and 4.03 along c, with a root mean square of 3.83. On their own k-mesh, these sums have 0.96 states per eV and atom at the Fermi level.", "The resistivity times λ is 17.9 × 10⁻¹⁶ Ω m² in the ab plane and 16.4 along c, with a harmonic mean of 17.4."]}, "run_times": {"this_property": ["r²SCAN single point with band energies, 6 runs (4 atoms, 294 k-points): from 17 s (bands at 60 k-points) to 19 s (bands at 320 k-points) on 4 vCPUs (AMD EPYC), summing to 1.8 min.", "r²SCAN single point with band energies (4 atoms, 294 k-points, bands at 910 k-points): 13 s on 16 vCPUs (AMD EPYC).", "BoltzTraP2, band interpolation and Boltzmann transport, 4 runs (4 atoms, 4 bands): from 7 s (355 irreducible k-points) to 9 s (910 irreducible k-points) on 4 vCPUs (AMD EPYC), summing to 32 s.", "Together these used 13 vCPU-minutes."]}}